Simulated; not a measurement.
{"formula": "CsK2TaPo4", "space_group": "I-42m", "property": "Bader charges", "method": {"name": "r²SCAN+rVV10, with Bader's analysis of the density", "program": "our DFT code", "known_error": "In our tests on over 100 crystals, our DFT code's and VASP's mean charges of an element differed by 0.01 e in the median, and by about 0.3 e at most, in perchlorates, where our DFT code's match a calculation with all the electrons."}, "notes": ["A Bader charge is not an oxidation state: in a salt it's usually smaller, and in an alloy it also counts how the atoms share the space.", "Our own script averages the atoms' charges, and gives any maximum of the density on a bond between two like atoms of a non-metal or metalloid to those atoms.", "The values leave out spin–orbit coupling.", "The remaining notes are on the crystal's structure and ground state.", "One compound that might be among its lowest competing phases, Ta₂₁Po₁₃ (structure by analogy, space group P6mm, with 136 atoms in its primitive cell), went uncalculated, so the energy above the hull may be too low.", "Nearly all the compounds of Po from which the hull is built are copies of like elements' compounds, so a missing competing phase is likelier than usual.", "The ground state's two gaps alone don't show whether spin–orbit coupling has inverted the bands.", "Without spin–orbit coupling, the gap in r²SCAN+rVV10 of a compound of Pb, Bi or Po can be far wider than the real one, as it is in PbTe and Bi₂Te₃.", "With spin–orbit coupling a gap in r²SCAN+rVV10 is usually too narrow, unless the bands are inverted, so it needn't be nearer the real one than the gap without."], "structure": {"cell": {"a": 8.61, "c": 9.277}, "sites": [["Cs", "2a", 0, 0, 0], ["K", "4c", 0, 0.5, 0], ["Ta", "2b", 0, 0, 0.5], ["Po", "8i", 0.1818, 0.1818, 0.3312]], "relaxed_in": "r²SCAN+rVV10", "starting_structure": "a guess, made by putting other elements into another crystal's structure, with its cell estimated from like compounds, by learned potentials and a fit to DFT's volumes"}, "values": {"mean_charges_e": {"Cs": 0.73, "K": 0.8, "Ta": 1.3, "Po": -0.91}, "mean_basin_volumes_Å3": {"Cs": 39.8, "K": 24.6, "Ta": 20.8, "Po": 58.5}}, "ground_state": {"method": "r²SCAN+rVV10", "program": "our DFT code", "energy_above_hull_meV_per_atom": 22, "magnetic_order": "none"}, "run_times": {"this_property": ["Our DFT code, r²SCAN+rVV10 single point with Bader charges (8 atoms, 5×5×5 k-mesh): 20 s on 4 vCPUs (AMD EPYC)."]}}